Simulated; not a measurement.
{"formula": "NiSb2O4", "space_group": "P4_2/mbc", "property": "orbital make-up of the electronic states", "method": {"name": "r²SCAN+U (U = 2.4 eV on Ni), with Löwdin's projections of the states", "program": "our DFT code", "known_error": "In our tests on eleven compounds of Cr to Ni, VASP's U, which acts on other orbitals than our DFT code's, gave the d states 1 to 9 points more of the valence edge, in one made the lowest empty state another band's, and moved the d states' centre up by up to 0.4 eV and the anion's p down by up to 0.6 in the five where those were compared, while another choice of orbitals often changes a share by 10 to 60% of itself."}, "notes": ["Our DFT code projects the states on free atoms' orbitals, made orthogonal by Löwdin's method, and our own script averages over energy, so counts and shares are approximate.", "A shell's centre is the mean energy of the middle 80% of its filled states, over all its element's atoms, and its marks are the means around their 10% and 90% points. Its count includes its share of the bonds, so a formally empty shell has one too.", "What a shell has below the lowest energy that is counted, as in the 2s bands of N, O and F, is left out, so its count can be short.", "Energies are from the valence-band top, and states are counted down to −12 eV, or −17 for Sb 5s. A shell may have gaps between its marks, so its centre is a mean and needn't be a level. Weight in a distant band can pull a mark far out, and the centre too.", "The U lowers the filled states of the shell that it acts on and raises the empty ones, so these figures depend on its size.", "The shares of the highest filled and the lowest empty state are means over any states that are degenerate with them. Those within 0.3 eV can differ, since a flatter band nearby can outweigh that state.", "The rest of the states lies in shells that aren't named, such as most elements' outer s, or in no orbital, as between the atoms. Most metals' empty p shells aren't projected on, so their neighbours' counts and shares take in part of that weight.", "These states are calculated without spin–orbit coupling, which would split Sb 5p.", "The remaining notes are on the crystal's structure and ground state.", "In our tests on oxides of divalent Mn or Ni, the gap in r²SCAN with a U was mostly too narrow, by up to 1.8 eV.", "r²SCAN+U can choose the wrong magnetic order, or give one to a crystal that really has none."], "structure": {"cell": {"a": 8.436, "c": 5.948}, "sites": [["Ni", "4d", 0, 0.5, 0.25], ["Sb", "8h", 0.1645, 0.1725, 0], ["O", "8g", 0.1767, 0.6767, 0.25], ["O", "8h", 0.1367, 0.4011, 0]], "relaxed_in": "r²SCAN+U (U = 2.4 eV on Ni)", "starting_structure": "a measured one from the Crystallography Open Database"}, "values": {"filled_shells": {"Ni 3d": {"electrons_per_atom": 8.2, "centre_eV": -2.56, "lower_mark_eV": -5.2, "upper_mark_eV": -0.8}, "Sb 5s": {"electrons_per_atom": 1.5, "centre_eV": -6.37, "lower_mark_eV": -9.5, "upper_mark_eV": -0.9}, "Sb 5p": {"electrons_per_atom": 1.6, "centre_eV": -3.67, "lower_mark_eV": -5.9, "upper_mark_eV": -0.8}, "O 2p": {"electrons_per_atom": 5.1, "centre_eV": -3.36, "lower_mark_eV": -6.7, "upper_mark_eV": -0.9}}, "shares_within_0.3_eV_of_the_valence_band_top_percent": {"O 2p": 59, "Ni 3d": 16, "Sb 5s": 12, "Sb 5p": 11, "the rest": 2}, "shares_within_0.3_eV_of_the_conduction_band_bottom_percent": {"Sb 5p": 61, "O 2p": 16, "Ni 3d": 6, "Sb 5s": 1, "the rest": 16}, "shares_of_the_highest_filled_state_percent": {"O 2p": 61, "Ni 3d": 19, "Sb 5s": 10, "Sb 5p": 9, "the rest": 2}, "shares_of_the_lowest_empty_state_percent": {"Sb 5p": 57, "O 2p": 17, "Ni 3d": 9, "the rest": 17}}, "ground_state": {"method": "r²SCAN+U", "program": "our DFT code", "energy_above_hull_meV_per_atom": 0, "magnetic_order": "antiferromagnetic"}, "run_times": {"this_property": ["Our DFT code, r²SCAN+U single point with density of states (28 atoms, 45 k-points, 490-point k-mesh for the density of states, spin-polarised): 92 s on 16 vCPUs (AMD EPYC)."]}}